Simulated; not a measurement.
{"formula": "Pt7Ge2Sb", "space_group": "I4/mmm", "property": "Bader charges", "method": {"name": "r²SCAN, with Bader's analysis of the density", "program": "our DFT code", "known_error": "In our tests on over 100 crystals, our DFT code's and VASP's mean charges of an element differed by 0.01 e in the median, and by about 0.3 e at most, in perchlorates, where our DFT code's match a calculation with all the electrons."}, "notes": ["Sites are numbered by element in the order of the structure's list, and are given only where an element's atoms differ by 0.05 e or more.", "A Bader charge is not an oxidation state: in a salt it's usually smaller, and in an alloy it also counts how the atoms share the space.", "Our own script averages the atoms' charges, and gives any maximum of the density on a bond between two like atoms of a non-metal or metalloid to those atoms.", "Electrons between the atoms, as in an electride, count as an atom's unless the density has a maximum there.", "The values leave out spin–orbit coupling."], "structure": {"cell": {"a": 3.98, "c": 20.964}, "sites": [["Pt", "2a", 0, 0, 0], ["Pt", "4d", 0, 0.5, 0.25], ["Pt", "8g", 0, 0.5, 0.1016], ["Ge", "4e", 0, 0, 0.1755], ["Sb", "2b", 0, 0, 0.5]], "relaxed_in": "r²SCAN", "starting_structure": "a calculated one from the Alexandria database"}, "values": {"mean_charges_e": {"Pt": -0.39, "Ge": 0.87, "Sb": 1.01}, "charges_of_unlike_sites_e": {"Pt1": -0.43, "Pt2": -0.41, "Pt3": -0.37}, "mean_basin_volumes_Å3": {"Pt": 18.4, "Ge": 10.9, "Sb": 15.5}}, "ground_state": {"method": "r²SCAN", "program": "our DFT code", "energy_above_hull_meV_per_atom": 36, "magnetic_order": "none"}, "run_times": {"this_property": ["Our DFT code, r²SCAN single point with Bader charges (10 atoms, 675 k-points): 36 s on 4 vCPUs (Intel Xeon)."]}}